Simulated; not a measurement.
{"formula": "EuGeSbO6", "space_group": "P312", "property": "band gap", "method": {"name": "HSE06, without phonons or spin–orbit coupling", "program": "dft", "known_error": "We have no test on trivalent europium, whose empty 4f level may set the gap, and in our tests on three chalcogenides of divalent europium, whose gaps start from 4f levels, HSE06 was 1 to 1.5 eV narrower than the measured gap."}, "notes": ["The least direct gap is taken within one spin.", "HSE06's band edges were sought on its k-mesh, at points where the ground state's bands lie at or near their edges, and where its own levels pointed to a narrower gap. So a place that symmetry doesn't fix is usually taken from those bands, and is only rough.", "Spin–orbit coupling, which is left out, splits a partly filled f shell, and may change this gap markedly.", "Coordinates of k are in the reciprocal axes of the conventional cell.", "The remaining notes are on the crystal's structure and ground state.", "r²SCAN puts Eu's filled 4f levels too high, which narrows the gap of a compound of divalent Eu or closes it, and its volume can be 5% too small. It also binds trivalent Eu too weakly, by about 0.6 eV for each Eu atom beyond its usual error, in our test against measurement.", "r²SCAN can choose the wrong magnetic order, or give one to a crystal that really has none."], "caution": "The crystal's structure or ground state is in some doubt; see the notes after the results.", "structure": {"cell": {"a": 5.097, "c": 5.025}, "sites": [["Eu", "1a", 0, 0, 0], ["Ge", "1d", "1/3", "2/3", 0.5], ["Sb", "1f", "2/3", "1/3", 0.5], ["O", "6l", 0.0118, 0.3737, 0.7137]], "relaxed_in": "r²SCAN", "starting_structure": "a guess, made by putting other elements into another crystal's structure, and relaxing or resizing it with learned potentials"}, "values": {"band_gap_eV": 3.32, "gap_type": "indirect", "valence_top_at": "near k = (0.25, 0, 0)", "conduction_bottom_at": "near k = (0.33, −0.16, 0.3)", "least_direct_gap_eV": 3.37, "least_direct_gap_at": "near k = (0.25, 0, 0)", "band_gap_with_spin_orbit_eV": null}, "ground_state": {"method": "r²SCAN", "program": "dft", "energy_above_hull_meV_per_atom": 0, "band_gap_eV": 0.55, "band_gap_with_spin_orbit_eV": 0.55, "magnetic_order": "ferromagnetic", "kind_of_order_is_decided_in_this_method": false}, "notes_on_the_results": {"notes": ["Both edges belong to the majority spin.", "HSE06 with spin–orbit coupling isn't set up here for magnets. The change that the coupling makes in r²SCAN would leave a gap of 3.32 eV, but what it does to this partly filled shell there needn't hold in HSE06.", "The remaining notes are on the crystal's structure and ground state.", "Its Eu has a moment of about 6 μB, which marks it as trivalent, or nearly so. The real trivalent ion has no moment in its ground state, since its orbital moment, which is left out here, cancels its spin. r²SCAN also puts its one empty majority-spin 4f level at or just above the Fermi level, which closes any real gap or makes it far too narrow.", "The magnetic order is undecided, since the lowest states are too close to rank with confidence.", "A distortion to a lower symmetry strains the crystal by up to 0.6% and shifts atoms by up to 0.01 Å, which is averaged out in the structure that is given."]}, "run_times": {"this_property": ["HSE06 single point with band energies (9 atoms, 4×4×4 k-mesh, bands at 6 k-points, spin-polarised): 1.9 min on 16 vCPUs (Intel Xeon)."]}}